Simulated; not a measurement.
{"formula": "AcCCl", "space_group": "C2/m", "property": "band gap", "method": {"name": "HSE06, without phonons or spin–orbit coupling, but for the values that name the coupling", "program": "dft", "known_error": "In our tests HSE06 closed several narrow gaps, of up to 0.3 eV, and an optical one of 0.75 eV. A zero can also be false where the real crystal has a lower symmetry."}, "notes": ["The calculation keeps the crystal's symmetry, so it could miss a gap that needs orbitals or charges to order, or atoms to pair."], "values": {"band_gap_eV": 0.0, "band_gap_with_spin_orbit_eV": 0.0}, "structure": {"cell": {"a": 7.681, "b": 4.202, "c": 9.267, "beta": 94.77}, "sites": [["Ac", "4i", 0.1475, 0, 0.1739], ["C", "4i", 0.4301, 0, 0.0373], ["Cl", "4i", 0.1727, 0, 0.6381]], "relaxed_in": "r²SCAN+rVV10", "starting_structure": "a guess, made by putting other elements into another crystal's structure, and relaxing or resizing it with learned potentials"}, "ground_state": {"method": "r²SCAN+rVV10", "program": "dft", "energy_above_hull_meV_per_atom": 20, "band_gap_eV": 0.0, "band_gap_with_spin_orbit_eV": 0.0, "magnetic_order": "none"}, "notes_on_the_results": {"notes": ["When HSE06 is made self-consistent with spin–orbit coupling, there is still no gap."]}, "run_times": {"this_property": ["HSE06 single point with band energies (6 atoms, 144 k-points, bands at 12 k-points): 46 s on 16 vCPUs (Intel Xeon).", "r²SCAN+SOC single point with band energies (6 atoms, 192 k-points, with a search for the band edges over many further k-points): 3.6 min on 16 vCPUs (Intel Xeon).", "HSE06+SOC single point with band energies (6 atoms, 144 k-points, bands at 4 k-points): 3.1 h on 32 vCPUs (Intel Xeon).", "r²SCAN single point, 2 runs (6 atoms): 8 s (72 k-points) and 40 s (640 k-points) on 4 vCPUs (Intel Xeon).", "r²SCAN single point with band energies (6 atoms, 300 k-points, bands at 418 k-points): 17 s on 16 vCPUs (Intel Xeon).", "Together these used 99 vCPU-hours."]}}